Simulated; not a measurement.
{"formula": "Ba6PdAg", "space_group": "P-31c", "property": "orbital make-up of the electronic states", "method": {"name": "r²SCAN, with Löwdin's projections of the states", "program": "our DFT code", "known_error": "In our tests on 61 crystals, our DFT code and VASP agreed within 0.05 eV on a centre and 1 point on a share nine times in ten, but another choice of orbitals often changes a share by 10 to 60% of itself, and typically moves a centre by 0.1 eV, or by 0.3 for an early metal's d and 0.7 for a metal's p."}, "notes": ["Our DFT code projects the states on free atoms' orbitals, made orthogonal by Löwdin's method, and our own script averages over energy, so counts and shares are approximate.", "The remaining notes are on the crystal's structure and ground state.", "r²SCAN can give a metal moments that are too large, or that the real one lacks, and can choose the wrong order."], "caution": "Some of these results are doubtful; see the notes after them.", "values": {"filled_shells": null, "shares_at_the_fermi_level_percent": null}, "structure": {"cell": {"a": 8.02, "c": 15.393}, "sites": [["Ba", "12i", 0.0002, 0.3228, 0.6209], ["Pd", "2b", 0, 0, 0], ["Ag", "2c", "1/3", "2/3", 0.25]], "relaxed_in": "r²SCAN", "starting_structure": "a calculated one from the Alexandria database"}, "ground_state": {"method": "r²SCAN", "program": "our DFT code", "energy_above_hull_meV_per_atom": 14, "magnetic_order": "ferromagnetic", "kind_of_order_is_decided_in_this_method": false}, "notes_on_the_results": {"notes": ["A run for this analysis departs from the ground state's: a moment differs by 0.36 μB. So one of the two isn't converged, or they are in different states. For that reason its figures, which follow, don't count as the crystal's values. Filled states per atom, of the shells that this analysis covers, with their centre, and in brackets their mean energies around the 10% and the 90% mark: Ba 5p, 6.0 electrons at −14.66 eV (−14.81 to −14.54); Pd 4d, 9.7 electrons at −3.04 eV (−3.11 to −2.93); Ag 4d, 9.9 electrons at −5.13 eV (−5.18 to −5.10). Energies are from the Fermi level, and states are counted down to −12 eV, or −17 for Ba 5p. A shell may have gaps between its marks, and a little weight in a distant band can pull either one far out.", "A run for this analysis departs from the ground state's: a moment differs by 0.36 μB. So one of the two isn't converged, or they are in different states. For that reason its figures, which follow, don't count as the crystal's values. States at the Fermi level, per eV and per atom of each element: Ba 5d 0.750, Pd 4d 0.037 and Ag 4d 0.019. So the states there are 79% Ba 5d, 1% Pd 4d and 20% in other orbitals. The d shell of Ba is wide enough to take in part of its neighbours' states, so its share can be too high. All the states, of both spins, per eV and atom: 0.712 at the Fermi level. Below it they average 0.880 over 0.3 eV and 0.752 over 1.5 eV, and above it 0.963 and 1.683. Within 1.5 eV of the Fermi level, and averaged over about 0.1 eV, that density is highest (2.66) at +0.70 eV. Unaveraged, it is under 0.002, as in a gap or a very light band, from about −1.74 to −1.49 eV.", "The remaining notes are on the crystal's structure and ground state.", "The magnetic order is undecided, since no order with opposed spins was tried."]}, "run_times": {"this_property": ["Our DFT code, r²SCAN single point with density of states, 8 runs (16 atoms, 500-point k-mesh for the density of states, spin-polarised): from 2.2 min (75 k-points) to 4.7 min (256 k-points) on 16 vCPUs (AMD EPYC), summing to 30 min.", "Of these, the runs added for the analysis of the shells (methods run: r²SCAN) used 3.7 vCPU-hours.", "Of these, the runs added for the analysis of the Fermi level (methods run: r²SCAN) used 4.2 vCPU-hours.", "A calculation may also rest on runs that weren't added for it."]}}